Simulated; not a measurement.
{"formula": "SrCuGe", "space_group": "I4_1md", "property": "plasma frequency and Fermi velocity", "method": {"name": "r²SCAN", "program": "The DFT code and BoltzTraP2 26.3.1", "known_error": "In our tests on 28 metals, its plasma frequencies missed the measured ones by 13% in the median and were mostly too high, most of all in the magnets Fe and FeSn, at 1.7 and 2.6 times the measured."}, "notes": ["BoltzTraP2 interpolated the bands from 330 irreducible k-points. The sums over the Fermi surface are at 300 K, without spin–orbit coupling. The plasma frequency is Drude's, unscreened. All electrons are taken to have one mean free path λ, which isn't calculated. Correlations that make electrons heavier are left out."], "caution": "The crystal's structure or ground state is in some doubt; see the notes after the results.", "structure": {"cell": {"a": 4.338, "c": 14.605}, "sites": [["Sr", "4a", 0, 0, 0], ["Cu", "4a", 0, 0, 0.4148], ["Ge", "4a", 0, 0, 0.5827]], "relaxed_in": "r²SCAN", "starting_structure": "a calculated one from the Alexandria database"}, "values": {"plasma_frequency_eV": 3.77, "rms_fermi_velocity_1e5_m_per_s": 5.44, "resistivity_times_mean_free_path_1e-16_ohm_m2": 19.4, "lowest_plasma_frequency_eV": 3.68, "highest_plasma_frequency_eV": 3.94, "resistivity_times_mean_free_path_along_best_axis_1e-16_ohm_m2": 18.7, "resistivity_times_mean_free_path_along_worst_axis_1e-16_ohm_m2": 20.9}, "ground_state": {"method": "r²SCAN", "program": "dft", "energy_above_hull_meV_per_atom": 31, "magnetic_order": "none"}, "notes_on_the_results": {"notes": ["The plasma frequency is 3.68 eV in the ab plane and 3.94 along c, with a root mean square of 3.77. On their own k-mesh, these sums have 0.42 states per eV and atom at the Fermi level.", "The resistivity times λ is 18.7 × 10⁻¹⁶ Ω m² in the ab plane and 20.9 along c, with a harmonic mean of 19.4.", "The remaining notes are on the crystal's structure and ground state.", "Another structure of this formula, one built by analogy with a form of SrCuSi, in space group P6_3/mmc, lies 14 meV per atom below the crystal."]}, "run_times": {"this_property": ["r²SCAN single point with band energies, 2 runs (6 atoms, 400 k-points): 18 s (bands at 60 k-points) and 27 s (bands at 161 k-points) on 4 vCPUs (AMD EPYC).", "r²SCAN single point with band energies, 3 runs (6 atoms, 400 k-points): from 12 s (bands at 330 k-points) to 17 s (bands at 320 k-points) on 16 vCPUs (AMD EPYC), summing to 46 s.", "BoltzTraP2, band interpolation and Boltzmann transport, 3 runs (6 atoms, 5 bands): from 4 s (60 irreducible k-points) to 7 s (330 irreducible k-points) on 4 vCPUs (AMD EPYC), summing to 15 s.", "Together these used 16 vCPU-minutes."]}}